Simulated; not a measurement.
{"film": "amorphous In–Ga–Zn oxide (In:Ga:Zn = 4:1:1)", "defect": "two H in an oxygen vacancy", "series": "Pairs of H in oxygen vacancies in amorphous In–Ga–Zn oxide (In:Ga:Zn = 4:1:1), from site to site", "method": "Plane-wave PAW DFT in our DFT code, at the one k-point (¼, ¼, ¼) and at the film's own fixed lattice. r²SCAN found the structures, with the middle of a smooth cutoff at 330 eV in the searches and then at 540 eV. HSE06, DD-PBE0 and HISS are single points at those structures, at 510 eV. DD-PBE0 has 1/ε∞ = 0.257 of exact exchange, by the film's calculated ε∞, and HISS is a double range-separated hybrid. An even number of electrons was relaxed without spin, and then tested for a lower magnetic state in r²SCAN, but in the hybrids only at saddles with a narrow gap. \"HSE06, relaxed\" is no single point, but has each structure converged again in HSE06. At each charge DFT relaxed starting structures about the site, and for a full shell that stayed there a learned potential proposed more. The lowest form at the site was taken, which needn't be the lowest in the cell. Where hops were searched, it then settled, step by step, into any lower minimum that it reaches with its electrons kept, either over less than 0.2 eV or, if that minimum is no hop away, by a way no higher than its lowest hop. Values are for the settled form unless they say otherwise. At charge 0 only forms with both H on metals were searched, and others may lie lower. At +2, which was searched less widely, the pair is H₂, or one H on metal with a hydroxyl near it. A formation energy has the Fermi level at the conduction edge, counts O from ½O₂ and H from ½H₂ at rest, and has Kumagai and Oba's correction for a charge's images. A level (q/q′) is the Fermi level at which those charges tie. Levels are counted from the same method's conduction edge in the perfect cell, with its atoms at rest, so a negative one is in the gap and a positive one in the band. That edge is at Γ, from a 2×2×2 mesh. Electrons that spread over more than a quarter of the atoms are the band's, and give no value. Atoms' shares and charges, lengths and harmonic wavenumbers are r²SCAN's. A free energy adds the ideal gas and three modes for each atom that comes or goes, and no other change in the film's vibrations or edges. To see whether the glass itself had relaxed, each full shell's form was undone, with any missing O put back in the best of up to 25 holes. A form one hop away wasn't, and may include such a gain. It's the end of one of the lowest few hops, and others may end lower. In, Ga and Zn count as bonded to O within 2.65, 2.35 and 2.5 Å, and to H within 2.45, 2.2 and 2.25. A bond to O is broken or made if it passes that by 0.15 Å on both sides. Coordinates are in Å from the O, the vacant site, the H or the middle of two H.", "film's_making": "The film is modelled by 7 cubic, periodic and stoichiometric cells of 174 atoms, with no surface and no hydrogen of their own. A learned potential cooled each from a melt, at 10 K/ps from 1,900 to 700 K, at no pressure. 1 more of this film's cells was dropped for beginning to crystallise. r²SCAN relaxed the cells to zero pressure, though a cube keeps a shear stress of about 1 GPa, and aged them: it put a vacancy (neutral, and +2) or a proton at each O, or a hydride beside each metal atom, relaxed, undid that and relaxed again, and kept any form that was over 0.04 eV lower with no O–O or metal–metal bond. A wider search can still find lower ones. A sputtered or ALD film isn't made so, and its structure may differ.", "known_errors": "At 34 sites r²SCAN's search was repeated with twice the effort and another seed. Of their 60 forms, 49 kept their energy within 0.05 eV. Seven came out lower, by up to 0.4 eV (about 30% of r²SCAN's gap), and four higher, by up to 0.75. Forms in five compositions were relaxed again in cells eight times as large, in r²SCAN at the lower cutoff and with no new search. Some bare vacancies then gave their electrons to the band, and fell by 0.4 to 1.5 eV (30% of r²SCAN's gap or more), so the small cell can hold forms that a film wouldn't. They were all three neutral ones whose filled level lay within 0.3 eV of the conduction edge, three of 13 from there to 0.7, and seven of nine at +1 within 0.6, but none of 13 deeper forms. With electrons kept at the defect, 39 levels moved by 0.05 eV (root mean square; 4% of that gap), and 81 formation energies by 0.06, but 20 others, in which more than five atoms move over 0.5 Å, by 0.18 (15%). At the same structures, 16 r²SCAN levels differed in VASP by 0.04 eV, and 40 formation energies by 0.07 (root mean squares; 3 and 5% of the gap). From each method's conduction edge, 29 levels lay on average 0.57 eV higher in r²SCAN than in the RPA with G₀W₀'s edge, and 0.40 higher in HSE06 (19 and 14% of G₀W₀'s gap). DD-PBE0's and HISS's differed from the RPA's by 2 and 5% of it (root mean squares), though their gaps are 17% wider.", "lab_check": "We found no measured thermodynamic level or formation energy of this defect in an amorphous film, so those and their trends with composition are unchecked. HSE06's gap of amorphous InGaZnO₄ is 21% under measured ones, and DD-PBE0's and HISS's are 8 to 9% over.", "cell": {"atoms": "In48 Ga12 Zn12 O102", "side_Å": 13.05, "film's_density_g/cm³": 6.37}, "site": "cell 4, site 133 (In3Zn), an O that was chosen at random, apart from its cell's others", "that_O_in_the_perfect_film": {"its_metals_(and_how_many_O_each_has)": "Zn at 1.96 Å (5 O), In at 2.09 Å (5 O), In at 2.14 Å (6 O), In at 2.20 Å (6 O)", "Bader_charge_e": -1.27, "electron's_potential_energy_over_the_mean_at_O_eV": -0.12, "atoms_within_3.5_Å_xyz": "O 0.00 0.00 0.00; Zn -0.50 0.67 -1.77; In 1.29 1.41 0.86; In -1.53 0.13 1.49; In 0.56 -1.75 -1.21; O 1.60 -0.13 -2.18; O -1.37 -1.05 -2.14; O 0.67 2.62 -0.76; O 0.07 1.40 2.61; O 1.83 -2.28 0.49; O -0.43 -1.40 2.65; O -2.04 2.08 1.03; O -2.99 -0.85 0.32; O -0.89 -3.09 -0.13; O 2.50 0.13 2.18"}, "cell's_gap_eV": {"r²SCAN": 1.27, "HSE06": 2.29, "DD-PBE0": 3.04, "HISS": 3.21, "HSE06, relaxed": 2.35}, "calculated_static_permittivity_in_the_correction": 14.0, "charges": [{"charge": "+2", "starting_structures": "31, of which 3 went to another place or bonding", "hydrogen_is": "one H on metal and a hydroxyl", "hydrogen": [{"nearest_O_Å": 2.567, "its_metals": "Zn at 1.90 Å (4 O), In at 2.07 Å (5 O), In at 2.11 Å (5 O)", "other_H_Å": 3.657, "Bader_charge_e": -0.5}, {"nearest_O_Å": 1.012, "next_O_Å": 1.62, "between_those_O_Å": 2.62, "nearest_O's_metals": "Zn at 2.10 Å (4 O), In at 2.17 Å (5 O), In at 2.27 Å (5 O)", "other_H_Å": 3.657, "Bader_charge_e": 0.62}], "from_the_chosen_site_Å": 1.92, "film's_change": {"furthest_move": "O by 0.77 Å", "move_over_0.5_Å": "4 O", "bonds_broken": "1 In–O and 2 Ga–O", "bonds_made": "1 In–O and 2 Zn–O"}, "atoms_within_3.5_Å_xyz": "O -1.20 0.40 0.98; O 1.39 0.77 -0.77; H 0.87 -1.61 0.05; H -0.87 1.61 -0.05; Zn 0.48 -0.99 -1.70; In -0.62 -1.53 1.49; In 2.38 -0.31 0.76; O -0.83 2.38 -0.70; O 0.97 -0.31 2.48; In -0.30 1.53 2.62; In -1.57 1.25 -2.40; In 1.38 2.85 -0.43; O 0.33 0.25 -3.19; O -2.09 -2.59 0.40; O -0.47 -2.63 -2.03; O 0.91 2.87 1.56", "H's_wavenumbers_cm⁻¹": [2806, 1240, 1156, 1083, 915, 738], "formation_energy_eV": {"r²SCAN": 1.86, "HSE06": 1.94, "DD-PBE0": 2.6, "HISS": 2.9, "HSE06, relaxed": 2.01}, "of_which_the_images'_correction_in_r²SCAN_eV": 0.32, "to_add_for_a_free_energy_eV": {"for its H, against 0.05 bar of H₂": {"100 °C": 0.73}, "note": "Those two gases can't be in equilibrium together. In H₂, water sets a far lower potential for O, which wasn't calculated."}}, {"charge": "+1", "starting_structures": "2, of which 1 trapped their charge elsewhere in the film and 1 gave electrons to the conduction band", "no_form": "r²SCAN found none here, and the hybrids weren't tried."}, {"charge": "0", "starting_structures": "39", "hydrogen_is": "two H on metals", "hydrogen": [{"nearest_O_Å": 2.67, "its_metals": "In at 1.82 Å (4 O), In at 2.10 Å (5 O)", "other_H_Å": 2.635, "Bader_charge_e": -0.45}, {"nearest_O_Å": 2.827, "its_metals": "In at 1.95 Å (5 O), In at 2.00 Å (5 O), In at 2.29 Å (4 O)", "other_H_Å": 2.635, "Bader_charge_e": -0.5}], "from_the_chosen_site_Å": 1.18, "film's_change": {"furthest_move": "Zn by 3.04 Å", "move_over_0.5_Å": "3 Zn, 3 O and 2 In", "bonds_broken": "4 In–O and 4 Zn–O", "bonds_made": "1 In–O and 5 Zn–O"}, "H's_wavenumbers_cm⁻¹": [1446, 1301, 961, 860, 710, 641], "formation_energy_eV": {"r²SCAN": 3.26, "HSE06": 3.04, "DD-PBE0": 3.04, "HISS": 3.16, "HSE06, relaxed": 3.02}, "to_add_for_a_free_energy_eV": {"note": "Those two gases can't be in equilibrium together. In H₂, water sets a far lower potential for O, which wasn't calculated."}}], "level_(+2/0)_from_the_conduction_edge_eV": {"r²SCAN": 0.7, "HSE06": 0.55, "DD-PBE0": 0.22, "HISS": 0.13, "HSE06, relaxed": 0.5}, "stable_charge_at_the_conduction_edge,_before_any_hop": {"r²SCAN": "+2", "HSE06": "+2", "DD-PBE0": "+2", "HISS": "+2", "HSE06, relaxed": "+2"}, "those_methods_agree_on_it": true, "formation_energy_of_this_site's_vacancy_with_no_H,_before_any_settling_elsewhere,_by_charge_eV": {"+2": {"r²SCAN": 2.83, "HSE06": 2.8, "DD-PBE0": 3.48, "HISS": 3.77, "HSE06, relaxed": 2.84}, "0": {"r²SCAN": 3.62, "HSE06": 3.45, "DD-PBE0": 3.52, "HISS": 4.13, "HSE06, relaxed": 3.43}}, "energy_of_filling_it_from_H₂,_for_each_H,_with_electrons_at_the_conduction_edge_eV": {"from charge 0 to 0": {"r²SCAN": -0.18, "HSE06": -0.2, "DD-PBE0": -0.24, "HISS": -0.48, "HSE06, relaxed": -0.2}, "from charge +2 to 0": {"r²SCAN": 0.22, "HSE06": 0.12, "DD-PBE0": -0.22, "HISS": -0.31, "HSE06, relaxed": 0.09}}, "notes": ["At charge 0, the film doesn't go back once the defect is undone, but in r²SCAN stays 0.27 eV over where it began."], "note_on_the_runs": "A run of rough relaxations has up to four, with the time of all and the steps of the longest.", "run_times": ["rough r²SCAN relaxations of a search, in our DFT code, 42 runs (174 to 175 atoms): 46 to 715 s each on 8 vCPUs (AMD EPYC).", "relaxations with a learned potential, and not DFT, 2 runs (175 atoms): 6 to 8 s each on one shared H100.", "r²SCAN relaxation and single point, in our DFT code, 4 runs (174 to 175 atoms): 236 to 319 s each on 8 vCPUs (AMD EPYC).", "single points in HSE06, DD-PBE0, HISS, with the search for lower states, in our DFT code, 3 runs (174 to 175 atoms): 40 to 54 s each on one H200.", "HSE06 relaxation and single point, in our DFT code, 3 runs (174 to 175 atoms): 21 to 33 s each on one H200.", "r²SCAN force constants by finite differences, in our DFT code, 3 runs (174 to 175 atoms): 330 to 736 s each on 8 vCPUs (AMD EPYC).", "the molecule O₂ in each method, in our DFT code (2 atoms): 58 s on one H200.", "the molecule H₂ in each method, in our DFT code (2 atoms): 136 s on one H200.", "r²SCAN relaxation and single point, in our DFT code (174 atoms): 15 s on one H200.", "single points in r²SCAN, HSE06, DD-PBE0, HISS, with the search for lower states, in our DFT code (174 atoms): 136 s on one H200.", "single points in HSE06, with the search for lower states, in our DFT code (174 atoms): 38 s on one H200."]}